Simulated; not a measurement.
{"formula": "BaIrGe", "space_group": "P4/nmm", "property": "one free layer's structure and bands, and the energy to peel it off the crystal", "method": {"name": "r²SCAN+rVV10", "program": "dft", "known_error": "Layers with moments or a Hubbard U are all but untested against measurement, and in our tests of r²SCAN+rVV10 on others its exfoliation energies lay within the wide scatter of measurements for three crystals and 35% under the one measurement for a fourth, and of gapless layers only graphene has been compared, whose work function it put 0.3 eV too low."}, "notes": ["Those differ slightly, which adds to the error of any difference between the runs, and can by itself fail a check.", "The layer's values leave out spin–orbit coupling.", "The free layer keeps the order of spins that it has within the crystal, and no other was tried.", "r²SCAN can give a metal moments that the real one lacks, so the layer's may be false, and so may the bands that it has with them.", "The layer was relaxed with about 14 Å of vacuum between its images, keeping its symmetry, and wasn't tested for distortions or unstable vibrations. Its cell is converged to about 0.3% by its stress, with any steps made between relaxations in fixed cells.", "The space group and the ground state are the bulk crystal's, as are the sizes of the errors in the later notes, though their warnings about the method hold for the layer too."], "caution": "Some of these results are doubtful; see the notes after them.", "structure": {"free_layer": {"layer_group_in_its_standard_setting": "p4/nmm", "cell": {"a": 4.193, "b": 4.193, "gamma": 90.0}, "columns": ["element", "x", "y", "height_Å"], "atoms": [["Ba", 0.5, 0.5, -2.765], ["Ba", 0.0, 0.0, 2.765], ["Ir", 0.0, 0.5, 0.0], ["Ir", 0.5, 0.0, 0.0], ["Ge", 0.0, 0.0, -1.308], ["Ge", 0.5, 0.5, 1.308]], "relaxed_in": "r²SCAN+rVV10"}, "bulk_crystal": {"origin_choice": 2, "cell": {"a": 4.193, "c": 9.624}, "sites": [["Ba", "2c", 0.25, 0.25, 0.2929], ["Ir", "2a", 0.75, 0.25, 0], ["Ge", "2c", 0.25, 0.25, 0.8652]], "relaxed_in": "r²SCAN+rVV10", "starting_structure": "a calculated one from the Open Quantum Materials Database"}}, "values": {"exfoliation_energy_meV_per_Å2": 38.6, "exfoliation_energy_meV_per_atom": 113, "layer_band_gap_eV": 0.0, "layer_states_at_fermi_level_per_eV_per_atom": 0.69, "layer_work_function_eV": 2.7, "layer_magnetic_order": "ferromagnetic", "layer_net_moment_μB_per_formula_unit": 0.51, "layer_thickness_between_outermost_nuclei_Å": 5.53, "layer_strain_when_freed_percent": 0.0, "layer_spacing_in_the_crystal_Å": 9.62, "shortest_contact_between_layers_Å": 4.97}, "ground_state": {"method": "r²SCAN+rVV10", "program": "dft", "energy_above_hull_meV_per_atom": 0, "magnetic_order": "ferromagnetic", "kind_of_order_is_decided_in_this_method": false}, "notes_on_the_results": {"notes": ["The shortest contact between the crystal's layers is Ba–Ba, which may be partly a chemical bond, unlike those in the van der Waals crystals of our tests.", "The remaining notes are on the crystal's structure and ground state.", "The magnetic order is undecided, since a rougher run with opposed spins, which are slight within the atomic spheres, ended near or below parallel spins and wasn't followed up. DFT often gives a metal weak moments that the real one lacks, so this one's may not be real.", "The moments vanish in a run with spin–orbit coupling, so the magnetic order that is given may exist only without it."]}, "run_times": {"this_property": ["r²SCAN+rVV10 single point, 2 runs (6 atoms, 1,183 k-points, spin-polarised): 16 to 33 s each on 16 vCPUs (AMD EPYC).", "r²SCAN+rVV10 single point, 2 runs (6 atoms, 169 k-points, spin-polarised, cell with vacuum): 65 to 72 s each on 4 vCPUs (AMD EPYC).", "r²SCAN+rVV10 relaxation in a fixed cell, 2 runs (6 atoms, 169 k-points, spin-polarised, cell with vacuum): 55 s (3 steps) and 60 s (4 steps) on 16 vCPUs (AMD EPYC).", "r²SCAN+rVV10 single point with band energies (6 atoms, 169 k-points, bands at 96 k-points, spin-polarised, cell with vacuum): 40 s on 16 vCPUs (AMD EPYC).", "Together these used 64 vCPU-minutes."]}}